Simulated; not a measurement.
{"material": "TaSi₂ on GaN(0001)", "family": "contacts to nitride semiconductors", "design": {"semiconductor": "GaN", "face": "(0001)", "contact": "TaSi2"}, "name": "TaSi₂ on GaN(0001)", "semiconductor": "GaN", "semiconductor_face": "(0001)", "contact": "TaSi2", "contact_structure": "CrSi₂ type", "contact_space_group": "P6_222", "spin": "none, so any magnetic order is left out", "terminating_element": null, "segregated_element": null, "method": "Periodic cells of alternating semiconductor and contact, each with two interfaces and its own orientation of the contact, which takes the strain. The learned potential PET-MAD chose each cell's endings and arrangement. Our DFT code then relaxed all but the semiconductor's middle in r²SCAN (PAW, 480 eV). A barrier joins r²SCAN's Fermi level to the bulk's HSE06 band edges through the electrostatic potential in that middle, with spin–orbit coupling in the valence edge. It is the named face's, and the interface energy is the mean of that face's and the opposite one's. The interface energy is against the bulk semiconductor and the strained contact, whose strain energy is the learned potential's, at the chemical potentials given, and against the pure element for any added atoms. A relaxation has settled once its forces are under 0.12 eV/Å and the next step promises under 0.03 eV, or once they are under 0.35 eV/Å and two steps have gained under 0.03 eV.", "check_against_measurements": {"summary": "This method failed its comparison with measurements on such contacts. Against published electron barriers of 13 contacts on GaN and AlN, it was 1.16 eV off (root mean square), though studies of n-type and p-type layers differ by more than that among themselves. Within one study, the difference between two contacts was 1.00 eV off, which is worse than the 0.42 eV of predicting none. AlGaN₂, BN, most compounds and interface energies are unchecked. That comparison came before the search was made to favour stoichiometric faces, and a rerun of most of its cases was still worse than predicting none. The calculated gaps of GaN and AlN are 3.15 and 5.61 eV, against a measured 3.43 (Liu et al., MRS Proceedings) and 6.02 (Physical Review B 82, 075208, 2010). So these values are this method's, and aren't known to be a real contact's.", "properties": {}}, "notes": ["on this polar face the barrier is rough, as the potential's slope in the semiconductor's middle is followed in a straight line to the face", "every interface is clean and at 0 K; the search lets the outer 3 to 4 Å of each crystal mix, which for a reactive metal can take up most or all of the contact, as that may be only 11 Å thick", "the search is short and can miss the lowest arrangement, and the barriers have no image lowering or band bending", "the k-mesh is shifted to leave out the zone's centre, so states at a band's very edge aren't sampled; a negative barrier means that the Fermi level lies in the band, and its size is rough", "VASP supplied the band edges' small steps from the k-mesh to the true extrema, and the spin–orbit shift", "the search could add or remove outer atoms, so the element that meets the contact needn't be the one that usually ends this face"], "caution": "Some of these results are doubtful; see the notes after them.", "electron_barrier_eV": 0.25, "hole_barrier_eV": 2.9, "hse06_band_gap_eV": 3.15, "interface_energy_J_per_m2": 1.51, "values_are": "means over the cells", "cells_without_a_result": 0, "barrier_standard_error_eV": 0.19, "barrier_standard_error_is": "from the 0.27 eV by which such a contact's cells usually scatter", "chemical_potentials_against_the_elements_eV": {"Ga": -0.65, "N": -0.65, "Ta": -0.69, "Si": -0.35}, "cells": [{"contact_face": "(0001)", "contact_strains_percent": [1.9, 1.9], "area_angstrom2": 61.6, "formula": "Ga56N63Si47Ta23", "electron_barrier_eV": 0.37, "hole_barrier_eV": 2.79, "interface_energy_J_per_m2": 1.48, "rough_electron_barrier_at_the_opposite_face_eV": 0.2, "k_mesh": [4, 4, 1], "largest_force_eV_per_angstrom": 0.119, "relaxation_settled": true, "thickest_mixed_layer_angstrom": 0.0, "contact_atoms": 70, "contact_atoms_over_3.6_angstrom_from_the_semiconductors": 47, "structure_from_the_learned_potential": {"lattice_angstrom": [[-1.594, -8.284, 0.0], [6.377, -5.523, 0.0], [0.008, -0.864, 38.895]], "species": ["Si", "Si", "Si", "Ta", "Ta", "Si", "Si", "Si", "Ta", "Ta", "Ta", "Si", "Si", "Si", "Si", "Si", "N", "N", "N", "N", "N", "N", "N", "Ga", "Ga", "Ga", "Ga", "Ga", "Ga", "Ga", "N", "N", "N", "N", "N", "N", "N", "Ga", "Ga", "Ga", "Ga", "Ga", "Ga", "Ga", "N", "N", "N", "N", "N", "N", "N", "Ga", "Ga", "Ga", "Ga", "Ga", "Ga", "Ga", "N", "N", "N", "N", "N", "N", "N", "Ga", "Ga", "Ga", "Ga", "Ga", "Ga", "Ga", "N", "N", "N", "N", "N", "N", "N", "Ga", "Ga", "Ga", "Ga", "Ga", "Ga", "Ga", "N", "N", "N", "N", "N", "N", "N", "Ga", "Ga", "Ga", "Ga", "Ga", "Ga", "Ga", "N", "N", "N", "N", "N", "N", "N", "Ga", "Ga", "Ga", "Ga", "Ga", "Ga", "Ga", "N", "N", "N", "N", "N", "N", "Ga", "N", "Ga", "Ga", "Ga", "Ga", "Ga", "Ga", "N", "N", "N", "N", "N", "N", "N", "Si", "Si", "Si", "Si", "Ta", "Ta", "Si", "Ta", "Si", "Ta", "Ta", "Si", "Si", "Si", "Si", "Ta", "Si", "Si", "Si", "Si", "Si", "Ta", "Ta", "Ta", "Si", "Si", "Si", "Ta", "Ta", "Ta", "Si", "Si", "Si", "Si", "Si", "Si", "Si", "Si", "Si", "Ta", "Ta", "Ta", "Si", "Si", "Si", "Si", "Si", "Si", "Ta", "Ta", "Ta", "Si", "Si", "Si"], "cartesian_positions_angstrom": [[0.182, -2.998, -14.848], [1.254, -10.358, -14.838], [1.897, -7.446, -14.799], [-0.814, -8.5, -14.768], [2.312, -4.825, -14.715], [4.454, -6.608, -14.711], [3.487, -12.22, -14.7], [-0.469, -5.862, -14.652], [3.905, -9.408, -14.579], [1.485, -8.807, -12.77], [1.556, -2.696, -12.693], [0.127, -4.887, -12.596], [3.649, -5.109, -12.488], [2.775, -11.046, -12.477], [6.075, -5.983, -12.475], [5.136, -8.292, -12.46], [0.011, -5.499, -10.872], [1.587, -8.275, -10.776], [3.227, -5.491, -10.74], [6.364, -5.563, -10.715], [3.219, -11.027, -10.715], [4.77, -8.303, -10.678], [1.589, -2.787, -10.579], [1.605, -6.428, -10.156], [4.809, -11.977, -10.134], [3.183, -9.198, -10.046], [0.001, -9.213, -10.033], [4.763, -6.456, -9.988], [0.004, -3.691, -9.979], [3.195, -3.668, -9.981], [1.599, -6.433, -8.19], [4.8, -11.964, -8.175], [3.186, -9.2, -8.117], [0.002, -9.192, -8.107], [4.779, -6.449, -8.079], [-0.007, -3.694, -8.07], [3.206, -3.684, -8.071], [1.596, -8.267, -7.467], [3.214, -11.044, -7.455], [0.009, -5.542, -7.46], [-1.59, -8.27, -7.455], [1.599, -2.753, -7.44], [3.177, -5.528, -7.443], [4.777, -8.29, -7.426], [3.198, -11.044, -5.521], [1.596, -8.278, -5.528], [0.004, -5.531, -5.525], [4.782, -8.285, -5.502], [3.184, -5.526, -5.513], [1.596, -2.758, -5.509], [-0.0, 0.006, -5.521], [3.193, -3.68, -4.861], [0.002, -9.199, -4.861], [4.787, -11.964, -4.855], [3.186, -9.204, -4.858], [1.595, -6.445, -4.854], [0.004, -3.686, -4.859], [4.784, -6.44, -4.858], [3.188, -3.682, -2.917], [0.0, -9.204, -2.917], [4.783, -11.965, -2.917], [3.188, -9.204, -2.917], [1.594, -6.443, -2.917], [0.0, -3.682, -2.917], [4.783, -6.443, -2.917], [3.188, -11.045, -2.277], [1.594, -8.284, -2.277], [0.0, -5.522, -2.277], [4.783, -8.284, -2.277], [3.188, -5.522, -2.277], [1.594, -2.761, -2.277], [0.0, 0.0, -2.277], [3.188, -11.045, -0.32], [1.594, -8.284, -0.32], [0.0, -5.522, -0.32], [4.783, -8.284, -0.32], [3.188, -5.522, -0.32], [1.594, -2.761, -0.32], [0.0, 0.0, -0.32], [3.188, -3.682, 0.32], [0.0, -9.204, 0.32], [4.783, -11.965, 0.32], [3.188, -9.204, 0.32], [1.594, -6.443, 0.32], [0.0, -3.682, 0.32], [4.783, -6.443, 0.32], [3.188, -3.682, 2.277], [0.0, -9.204, 2.277], [4.783, -11.965, 2.277], [3.188, -9.204, 2.277], [1.594, -6.443, 2.277], [0.0, -3.682, 2.277], [4.783, -6.443, 2.277], [3.188, -11.045, 2.917], [1.594, -8.284, 2.917], [0.0, -5.522, 2.917], [4.783, -8.284, 2.917], [3.188, -5.522, 2.917], [1.594, -2.761, 2.917], [0.0, 0.0, 2.917], [3.175, -11.032, 4.896], [1.606, -8.27, 4.887], [0.013, -5.534, 4.879], [4.756, -8.302, 4.887], [3.197, -5.54, 4.882], [1.594, -2.758, 4.885], [-0.005, 0.011, 4.886], [3.188, -3.706, 5.482], [0.013, -9.183, 5.471], [4.779, -11.94, 5.492], [3.161, -9.202, 5.557], [1.607, -6.441, 5.523], [-0.015, -3.689, 5.459], [4.792, -6.464, 5.489], [3.165, -3.75, 7.457], [-0.025, -3.691, 7.404], [0.025, -9.168, 7.427], [4.78, -11.898, 7.461], [1.63, -6.423, 7.529], [4.825, -6.499, 7.464], [3.272, -5.584, 8.113], [3.117, -9.201, 7.61], [1.565, -2.745, 7.93], [0.029, -5.482, 8.078], [-1.572, -8.254, 7.991], [3.122, -11.088, 8.096], [4.79, -8.34, 8.114], [1.521, -8.228, 8.215], [1.377, -2.685, 9.814], [-1.517, -7.892, 9.862], [2.784, -11.509, 10.04], [0.168, -5.325, 10.136], [4.929, -8.706, 10.081], [1.135, -7.764, 10.188], [3.851, -5.978, 10.169], [0.197, -3.657, 10.752], [-0.372, -6.873, 10.776], [5.014, -4.723, 10.756], [2.779, -2.994, 10.881], [2.135, -5.719, 11.272], [3.925, -10.198, 11.285], [4.568, -7.35, 11.15], [0.896, -1.112, 11.31], [1.841, -8.805, 11.397], [4.7, -12.549, 13.177], [1.518, -3.427, 13.216], [5.766, -6.969, 13.346], [5.332, -9.812, 13.319], [3.707, -5.223, 13.304], [2.573, -10.747, 13.371], [3.188, -7.941, 13.338], [0.905, -6.15, 13.402], [0.528, -8.929, 13.434], [6.007, -5.645, 15.485], [1.201, -4.761, 15.481], [2.813, -9.378, 15.484], [0.732, -7.522, 15.53], [3.925, -3.846, 15.502], [5.532, -8.424, 15.496], [3.466, -6.549, 15.49], [5.044, -11.192, 15.459], [1.852, -2.036, 15.496], [0.743, -1.074, 17.648], [2.328, -5.681, 17.644], [3.929, -10.278, 17.643], [1.802, -8.508, 17.668], [4.981, -4.824, 17.668], [0.189, -3.9, 17.668], [-0.322, -6.517, 17.666], [2.886, -2.855, 17.672], [4.47, -7.45, 17.662], [0.95, -6.096, 19.808], [2.556, -10.688, 19.82], [5.743, -7.003, 19.806], [3.133, -7.981, 19.843], [4.723, -12.575, 19.832], [1.539, -3.38, 19.834], [0.531, -8.936, 19.811], [3.705, -5.269, 19.818], [5.303, -9.878, 19.817], [6.003, -5.711, 21.98], [1.214, -4.815, 21.986], [2.852, -9.4, 22.028], [0.726, -7.507, 21.972], [3.955, -3.848, 21.965], [5.531, -8.439, 21.939], [3.483, -6.559, 22.004], [5.045, -11.151, 22.038], [1.872, -1.958, 21.964]]}, "structure_relaxed_in_r2scan": {"lattice_angstrom": [[-1.594, -8.284, 0.0], [6.377, -5.523, 0.0], [0.036, -0.843, 38.899]], "species": ["Si", "Si", "Si", "Ta", "Ta", "Si", "Si", "Si", "Ta", "Ta", "Ta", "Si", "Si", "Si", "Si", "Si", "N", "N", "N", "N", "N", "N", "N", "Ga", "Ga", "Ga", "Ga", "Ga", "Ga", "Ga", "N", "N", "N", "N", "N", "N", "N", "Ga", "Ga", "Ga", "Ga", "Ga", "Ga", "Ga", "N", "N", "N", "N", "N", "N", "N", "Ga", "Ga", "Ga", "Ga", "Ga", "Ga", "Ga", "N", "N", "N", "N", "N", "N", "N", "Ga", "Ga", "Ga", "Ga", "Ga", "Ga", "Ga", "N", "N", "N", "N", "N", "N", "N", "Ga", "Ga", "Ga", "Ga", "Ga", "Ga", "Ga", "N", "N", "N", "N", "N", "N", "N", "Ga", "Ga", "Ga", "Ga", "Ga", "Ga", "Ga", "N", "N", "N", "N", "N", "N", "N", "Ga", "Ga", "Ga", "Ga", "Ga", "Ga", "Ga", "N", "N", "N", "N", "N", "N", "Ga", "N", "Ga", "Ga", "Ga", "Ga", "Ga", "Ga", "N", "N", "N", "N", "N", "N", "N", "Si", "Si", "Si", "Si", "Ta", "Ta", "Si", "Ta", "Si", "Ta", "Ta", "Si", "Si", "Si", "Si", "Ta", "Si", "Si", "Si", "Si", "Si", "Ta", "Ta", "Ta", "Si", "Si", "Si", "Ta", "Ta", "Ta", "Si", "Si", "Si", "Si", "Si", "Si", "Si", "Si", "Si", "Ta", "Ta", "Ta", "Si", "Si", "Si", "Si", "Si", "Si", "Ta", "Ta", "Ta", "Si", "Si", "Si"], "cartesian_positions_angstrom": [[0.161, -3.021, -14.815], [1.202, -10.394, -14.804], [1.885, -7.456, -14.772], [-0.864, -8.504, -14.779], [2.283, -4.836, -14.71], [4.408, -6.632, -14.719], [3.428, -12.203, -14.704], [-0.534, -5.87, -14.635], [3.841, -9.423, -14.595], [1.423, -8.787, -12.759], [1.558, -2.704, -12.659], [0.084, -4.926, -12.592], [3.626, -4.999, -12.495], [2.739, -10.976, -12.47], [6.04, -5.998, -12.499], [5.166, -8.338, -12.5], [0.014, -5.512, -10.824], [1.585, -8.274, -10.726], [3.226, -5.475, -10.715], [6.347, -5.566, -10.708], [3.211, -11.016, -10.67], [4.778, -8.301, -10.672], [1.589, -2.806, -10.533], [1.614, -6.423, -10.16], [4.799, -11.982, -10.15], [3.183, -9.185, -10.057], [-0.009, -9.216, -10.057], [4.755, -6.458, -10.015], [-0.011, -3.697, -9.984], [3.206, -3.667, -9.976], [1.601, -6.432, -8.162], [4.798, -11.968, -8.159], [3.186, -9.198, -8.097], [-0.002, -9.196, -8.092], [4.777, -6.45, -8.076], [-0.01, -3.696, -8.053], [3.206, -3.681, -8.042], [1.592, -8.27, -7.481], [3.216, -11.041, -7.466], [0.007, -5.546, -7.471], [-1.594, -8.274, -7.472], [1.597, -2.754, -7.455], [3.179, -5.528, -7.453], [4.774, -8.289, -7.439], [3.2, -11.044, -5.509], [1.595, -8.28, -5.518], [0.003, -5.532, -5.514], [4.783, -8.284, -5.494], [3.184, -5.526, -5.502], [1.595, -2.759, -5.501], [-0.003, 0.005, -5.514], [3.193, -3.68, -4.876], [-0.0, -9.2, -4.875], [4.786, -11.966, -4.868], [3.186, -9.203, -4.871], [1.594, -6.446, -4.867], [0.003, -3.686, -4.873], [4.783, -6.441, -4.87], [3.188, -3.682, -2.917], [0.0, -9.204, -2.917], [4.783, -11.965, -2.917], [3.188, -9.204, -2.917], [1.594, -6.443, -2.917], [0.0, -3.682, -2.917], [4.783, -6.443, -2.917], [3.188, -11.045, -2.277], [1.594, -8.284, -2.277], [0.0, -5.522, -2.277], [4.783, -8.284, -2.277], [3.188, -5.522, -2.277], [1.594, -2.761, -2.277], [0.0, 0.0, -2.277], [3.188, -11.045, -0.32], [1.594, -8.284, -0.32], [0.0, -5.522, -0.32], [4.783, -8.284, -0.32], [3.188, -5.522, -0.32], [1.594, -2.761, -0.32], [0.0, 0.0, -0.32], [3.188, -3.682, 0.32], [0.0, -9.204, 0.32], [4.783, -11.965, 0.32], [3.188, -9.204, 0.32], [1.594, -6.443, 0.32], [0.0, -3.682, 0.32], [4.783, -6.443, 0.32], [3.188, -3.682, 2.277], [0.0, -9.204, 2.277], [4.783, -11.965, 2.277], [3.188, -9.204, 2.277], [1.594, -6.443, 2.277], [0.0, -3.682, 2.277], [4.783, -6.443, 2.277], [3.188, -11.045, 2.917], [1.594, -8.284, 2.917], [0.0, -5.522, 2.917], [4.783, -8.284, 2.917], [3.188, -5.522, 2.917], [1.594, -2.761, 2.917], [0.0, 0.0, 2.917], [3.185, -11.032, 4.877], [1.611, -8.27, 4.869], [0.02, -5.536, 4.859], [4.764, -8.302, 4.869], [3.205, -5.541, 4.861], [1.602, -2.757, 4.866], [0.005, 0.013, 4.87], [3.198, -3.708, 5.492], [0.022, -9.183, 5.491], [4.789, -11.938, 5.514], [3.166, -9.203, 5.571], [1.614, -6.439, 5.534], [-0.007, -3.693, 5.47], [4.802, -6.464, 5.501], [3.19, -3.757, 7.432], [-0.01, -3.696, 7.39], [0.04, -9.172, 7.427], [4.798, -11.9, 7.463], [1.638, -6.416, 7.502], [4.844, -6.501, 7.449], [3.291, -5.592, 8.14], [3.127, -9.205, 7.578], [1.591, -2.759, 7.955], [0.045, -5.479, 8.124], [-1.554, -8.261, 8.032], [3.136, -11.093, 8.134], [4.801, -8.348, 8.122], [1.535, -8.214, 8.245], [1.428, -2.776, 9.806], [-1.495, -7.912, 9.887], [2.759, -11.553, 10.023], [0.173, -5.322, 10.13], [4.943, -8.707, 10.044], [1.172, -7.694, 10.17], [3.884, -6.005, 10.135], [0.206, -3.653, 10.766], [-0.364, -6.861, 10.857], [5.027, -4.73, 10.779], [2.811, -2.959, 10.956], [2.146, -5.729, 11.236], [3.92, -10.182, 11.259], [4.523, -7.393, 11.147], [0.871, -1.151, 11.308], [1.843, -8.826, 11.315], [4.671, -12.538, 13.172], [1.493, -3.404, 13.224], [5.728, -6.947, 13.319], [5.331, -9.861, 13.311], [3.687, -5.241, 13.299], [2.52, -10.701, 13.32], [3.156, -7.961, 13.323], [0.861, -6.128, 13.344], [0.557, -8.924, 13.384], [5.992, -5.657, 15.461], [1.198, -4.768, 15.469], [2.776, -9.394, 15.488], [0.715, -7.509, 15.51], [3.889, -3.832, 15.486], [5.498, -8.418, 15.473], [3.436, -6.544, 15.486], [5.023, -11.18, 15.454], [1.812, -2.004, 15.488], [0.716, -1.067, 17.655], [2.307, -5.671, 17.653], [3.909, -10.269, 17.655], [1.775, -8.509, 17.666], [4.952, -4.819, 17.656], [0.165, -3.902, 17.658], [-0.333, -6.505, 17.663], [2.865, -2.836, 17.663], [4.457, -7.435, 17.655], [0.922, -6.086, 19.823], [2.519, -10.676, 19.828], [5.714, -6.978, 19.818], [3.115, -7.975, 19.847], [4.696, -12.559, 19.835], [1.518, -3.371, 19.842], [0.51, -8.94, 19.829], [3.692, -5.273, 19.825], [5.282, -9.872, 19.827], [5.961, -5.704, 21.984], [1.176, -4.809, 21.996], [2.808, -9.386, 22.038], [0.693, -7.49, 22.003], [3.929, -3.844, 21.98], [5.51, -8.421, 21.958], [3.48, -6.542, 22.002], [5.024, -11.138, 22.04], [1.855, -1.953, 21.972]]}}, {"contact_face": "(0001)", "contact_strains_percent": [1.9, 1.9], "area_angstrom2": 61.6, "formula": "Ga56N64Si42Ta19", "electron_barrier_eV": 0.13, "hole_barrier_eV": 3.02, "interface_energy_J_per_m2": 1.55, "rough_electron_barrier_at_the_opposite_face_eV": 0.25, "k_mesh": [4, 4, 1], "largest_force_eV_per_angstrom": 0.112, "relaxation_settled": true, "thickest_mixed_layer_angstrom": 0.4, "contact_atoms": 61, "contact_atoms_over_3.6_angstrom_from_the_semiconductors": 32, "structure_from_the_learned_potential": {"lattice_angstrom": [[-1.594, 8.284, 0.0], [-6.377, -5.523, 0.0], [-0.956, -1.486, 36.772]], "species": ["Si", "Si", "Si", "Ta", "Ta", "Ta", "Si", "Si", "Si", "Ta", "Ta", "N", "Si", "Si", "Si", "Si", "Si", "N", "N", "N", "N", "N", "N", "N", "Ga", "Ga", "Ga", "Ga", "Ga", "Ga", "Ga", "N", "N", "N", "N", "N", "N", "N", "Ga", "Ga", "Ga", "Ga", "Ga", "Ga", "Ga", "N", "N", "N", "N", "N", "N", "N", "Ga", "Ga", "Ga", "Ga", "Ga", "Ga", "Ga", "N", "N", "N", "N", "N", "N", "N", "Ga", "Ga", "Ga", "Ga", "Ga", "Ga", "Ga", "N", "N", "N", "N", "N", "N", "N", "Ga", "Ga", "Ga", "Ga", "Ga", "Ga", "Ga", "N", "N", "N", "N", "N", "N", "N", "Ga", "Ga", "Ga", "Ga", "Ga", "Ga", "Ga", "N", "N", "N", "N", "N", "N", "N", "Ga", "Ga", "Ga", "Ga", "Ga", "Ga", "Ga", "Ga", "N", "N", "N", "N", "N", "Ga", "Ga", "Ga", "Ga", "N", "Ga", "Ga", "N", "N", "Si", "N", "N", "N", "N", "N", "N", "Si", "Si", "Si", "Si", "Ta", "Ta", "Si", "Si", "Ta", "Ta", "Si", "Si", "Si", "Si", "Si", "Ta", "Si", "Si", "Si", "Si", "Ta", "Ta", "Ta", "Si", "Si", "Si", "Ta", "Ta", "Ta", "Si", "Si", "Si", "Si", "Si", "Si", "Ta", "Ta", "Ta", "Si", "Si", "Si", "Si", "Si", "Si"], "cartesian_positions_angstrom": [[-4.81, 4.295, -14.872], [-4.099, 1.452, -14.867], [-5.891, -2.916, -14.83], [-6.81, 2.426, -14.869], [-2.152, 3.394, -14.773], [-3.534, -1.238, -14.762], [-2.496, 6.198, -14.705], [-1.481, 0.544, -14.649], [-6.45, -0.414, -14.675], [-4.516, -3.005, -12.744], [-4.633, 2.813, -12.759], [-6.582, 1.909, -12.791], [-3.485, 5.246, -12.668], [-1.917, 2.203, -12.528], [-3.496, 0.266, -12.475], [-5.966, 0.321, -12.474], [-6.076, -5.05, -12.392], [-3.151, 5.534, -10.87], [-1.602, 2.695, -10.763], [-6.354, -0.002, -10.758], [-4.781, -2.728, -10.698], [-3.216, -0.028, -10.687], [-0.007, 0.05, -10.67], [-4.756, 2.75, -10.618], [-1.589, 4.58, -10.165], [-1.591, -0.927, -10.111], [-4.759, 4.598, -10.054], [-6.371, 1.865, -10.01], [-4.782, -0.937, -10.001], [-6.376, -3.632, -9.994], [-3.2, 1.821, -9.977], [-1.591, 4.597, -8.197], [-1.592, -0.929, -8.159], [-4.77, 4.615, -8.123], [-6.385, 1.838, -8.092], [-4.788, -0.915, -8.087], [-6.373, -3.668, -8.082], [-3.175, 1.834, -8.066], [-3.171, 5.523, -7.475], [-4.781, 2.767, -7.446], [-6.392, -0.005, -7.453], [-0.013, -0.0, -7.452], [-3.176, -0.012, -7.441], [-1.591, 2.78, -7.442], [-4.768, -2.759, -7.436], [-4.777, -2.762, -5.507], [-6.382, -0.002, -5.52], [-3.184, -0.005, -5.51], [-4.783, 2.763, -5.513], [-0.005, 0.001, -5.518], [-1.592, 2.77, -5.512], [-3.181, 5.522, -5.534], [-6.376, -3.68, -4.86], [-1.594, 4.606, -4.855], [-4.783, -0.919, -4.859], [-6.378, 1.842, -4.863], [-1.592, -0.924, -4.858], [-3.186, 1.842, -4.861], [-4.775, 4.604, -4.86], [-6.377, -3.682, -2.917], [-1.594, 4.602, -2.917], [-4.783, -0.92, -2.917], [-6.377, 1.841, -2.917], [-1.594, -0.92, -2.917], [-3.188, 1.841, -2.917], [-4.783, 4.602, -2.917], [-4.783, -2.761, -2.277], [-6.377, 0.0, -2.277], [-3.188, 0.0, -2.277], [-4.783, 2.761, -2.277], [0.0, 0.0, -2.277], [-1.594, 2.761, -2.277], [-3.188, 5.522, -2.277], [-4.783, -2.761, -0.32], [-6.377, 0.0, -0.32], [-3.188, 0.0, -0.32], [-4.783, 2.761, -0.32], [0.0, 0.0, -0.32], [-1.594, 2.761, -0.32], [-3.188, 5.522, -0.32], [-6.377, -3.682, 0.32], [-1.594, 4.602, 0.32], [-4.783, -0.92, 0.32], [-6.377, 1.841, 0.32], [-1.594, -0.92, 0.32], [-3.188, 1.841, 0.32], [-4.783, 4.602, 0.32], [-6.377, -3.682, 2.277], [-1.594, 4.602, 2.277], [-4.783, -0.92, 2.277], [-6.377, 1.841, 2.277], [-1.594, -0.92, 2.277], [-3.188, 1.841, 2.277], [-4.783, 4.602, 2.277], [-4.783, -2.761, 2.917], [-6.377, 0.0, 2.917], [-3.188, 0.0, 2.917], [-4.783, 2.761, 2.917], [0.0, 0.0, 2.917], [-1.594, 2.761, 2.917], [-3.188, 5.522, 2.917], [-4.779, -2.768, 4.918], [-6.357, 0.003, 4.89], [-3.168, -0.032, 4.89], [-4.794, 2.763, 4.888], [-0.021, 0.0, 4.946], [-1.614, 2.753, 4.942], [-3.195, 5.554, 4.893], [-6.373, -3.675, 5.331], [-1.6, 4.643, 5.442], [-4.758, -0.918, 5.519], [-6.382, 1.841, 5.506], [-1.606, -0.922, 5.616], [-3.242, 1.786, 5.474], [-4.757, 4.6, 5.511], [-1.753, 2.791, 7.794], [-1.599, 4.616, 7.391], [-4.735, 4.594, 7.461], [-4.722, -0.919, 7.467], [-3.259, 1.753, 7.445], [-6.409, 1.833, 7.474], [-6.353, -0.044, 8.011], [-4.814, 2.744, 8.051], [-4.616, -2.693, 8.177], [-3.134, 5.455, 8.19], [-6.429, -3.56, 8.062], [-7.907, 2.751, 8.229], [-3.214, -0.01, 8.328], [-1.569, -0.923, 7.693], [-6.313, -0.274, 9.877], [-0.409, 2.149, 9.969], [-4.823, 2.838, 9.948], [-4.182, -2.68, 10.141], [-2.823, 4.882, 10.099], [-5.928, -4.898, 10.198], [-2.089, 2.192, 10.192], [-3.45, -0.172, 10.278], [-5.572, -1.675, 10.845], [-3.35, 3.341, 10.8], [-5.853, 3.964, 10.884], [-1.323, 5.38, 11.009], [-2.39, -1.885, 11.165], [-5.278, 1.025, 11.277], [-1.681, 7.677, 11.337], [-2.622, 0.92, 11.355], [-4.596, 3.713, 13.202], [-6.258, -0.885, 13.267], [-2.553, 5.518, 13.297], [-3.582, -1.804, 13.37], [-6.678, 1.957, 13.32], [-5.71, -3.624, 13.3], [-1.887, 2.817, 13.35], [-1.41, 0.058, 13.402], [-4.046, 0.909, 13.422], [-5.706, 2.861, 15.481], [-0.963, 3.75, 15.487], [-2.564, -0.863, 15.498], [-1.428, 6.48, 15.467], [-3.019, 1.883, 15.51], [-4.617, -2.722, 15.508], [-5.129, -0.003, 15.501], [-0.261, 0.966, 15.502], [-3.511, 4.597, 15.461], [-5.402, 1.422, 17.654], [-0.626, 2.342, 17.656], [-3.816, 6.024, 17.627], [-1.211, 5.067, 17.648], [-2.792, 0.457, 17.663], [-5.987, 4.141, 17.67], [-3.232, 3.317, 17.656], [-4.818, -1.291, 17.678], [-1.648, 7.908, 17.639], [-4.597, 3.753, 19.828], [-6.241, -0.891, 19.821], [-1.406, 0.042, 19.828], [-4.043, 0.894, 19.817], [-5.654, -3.659, 19.844], [-2.475, 5.495, 19.778], [-6.756, 1.971, 19.767], [-1.997, 2.879, 19.807], [-3.525, -1.728, 19.838]]}, "structure_relaxed_in_r2scan": {"lattice_angstrom": [[-1.594, 8.284, 0.0], [-6.377, -5.523, 0.0], [-1.012, -1.382, 36.705]], "species": ["Si", "Si", "Si", "Ta", "Ta", "Ta", "Si", "Si", "Si", "Ta", "Ta", "N", "Si", "Si", "Si", "Si", "Si", "N", "N", "N", "N", "N", "N", "N", "Ga", "Ga", "Ga", "Ga", "Ga", "Ga", "Ga", "N", "N", "N", "N", "N", "N", "N", "Ga", "Ga", "Ga", "Ga", "Ga", "Ga", "Ga", "N", "N", "N", "N", "N", "N", "N", "Ga", "Ga", "Ga", "Ga", "Ga", "Ga", "Ga", "N", "N", "N", "N", "N", "N", "N", "Ga", "Ga", "Ga", "Ga", "Ga", "Ga", "Ga", "N", "N", "N", "N", "N", "N", "N", "Ga", "Ga", "Ga", "Ga", "Ga", "Ga", "Ga", "N", "N", "N", "N", "N", "N", "N", "Ga", "Ga", "Ga", "Ga", "Ga", "Ga", "Ga", "N", "N", "N", "N", "N", "N", "N", "Ga", "Ga", "Ga", "Ga", "Ga", "Ga", "Ga", "Ga", "N", "N", "N", "N", "N", "Ga", "Ga", "Ga", "Ga", "N", "Ga", "Ga", "N", "N", "Si", "N", "N", "N", "N", "N", "N", "Si", "Si", "Si", "Si", "Ta", "Ta", "Si", "Si", "Ta", "Ta", "Si", "Si", "Si", "Si", "Si", "Ta", "Si", "Si", "Si", "Si", "Ta", "Ta", "Ta", "Si", "Si", "Si", "Ta", "Ta", "Ta", "Si", "Si", "Si", "Si", "Si", "Si", "Ta", "Ta", "Ta", "Si", "Si", "Si", "Si", "Si", "Si"], "cartesian_positions_angstrom": [[-4.77, 4.276, -14.865], [-4.064, 1.457, -14.823], [-5.857, -2.888, -14.858], [-6.792, 2.471, -14.841], [-2.124, 3.419, -14.74], [-3.491, -1.256, -14.71], [-2.465, 6.214, -14.719], [-1.421, 0.507, -14.683], [-6.382, -0.408, -14.661], [-4.546, -3.033, -12.76], [-4.642, 2.805, -12.76], [-6.639, 1.919, -12.736], [-3.527, 5.261, -12.714], [-1.811, 2.129, -12.506], [-3.525, 0.261, -12.484], [-5.97, 0.353, -12.457], [-6.111, -5.025, -12.384], [-3.16, 5.545, -10.865], [-1.612, 2.698, -10.723], [-6.354, 0.007, -10.724], [-4.781, -2.73, -10.658], [-3.22, -0.014, -10.664], [-0.013, 0.057, -10.629], [-4.754, 2.751, -10.581], [-1.602, 4.584, -10.191], [-1.598, -0.921, -10.124], [-4.762, 4.608, -10.082], [-6.38, 1.874, -10.02], [-4.78, -0.933, -10.006], [-6.371, -3.627, -9.993], [-3.198, 1.823, -9.973], [-1.596, 4.598, -8.185], [-1.599, -0.928, -8.142], [-4.771, 4.615, -8.106], [-6.387, 1.841, -8.074], [-4.792, -0.915, -8.068], [-6.376, -3.667, -8.057], [-3.18, 1.834, -8.04], [-3.174, 5.523, -7.487], [-4.785, 2.77, -7.461], [-6.397, -0.004, -7.468], [-0.017, -0.001, -7.466], [-3.181, -0.014, -7.449], [-1.594, 2.783, -7.453], [-4.768, -2.759, -7.447], [-4.778, -2.762, -5.497], [-6.384, -0.002, -5.511], [-3.186, -0.005, -5.499], [-4.785, 2.764, -5.504], [-0.007, 0.001, -5.509], [-1.594, 2.772, -5.501], [-3.181, 5.523, -5.523], [-6.377, -3.68, -4.872], [-1.596, 4.607, -4.865], [-4.786, -0.92, -4.871], [-6.381, 1.842, -4.875], [-1.593, -0.925, -4.869], [-3.189, 1.842, -4.874], [-4.776, 4.604, -4.872], [-6.377, -3.682, -2.917], [-1.594, 4.602, -2.917], [-4.783, -0.92, -2.917], [-6.377, 1.841, -2.917], [-1.594, -0.92, -2.917], [-3.188, 1.841, -2.917], [-4.783, 4.602, -2.917], [-4.783, -2.761, -2.277], [-6.377, 0.0, -2.277], [-3.188, 0.0, -2.277], [-4.783, 2.761, -2.277], [0.0, 0.0, -2.277], [-1.594, 2.761, -2.277], [-3.188, 5.522, -2.277], [-4.783, -2.761, -0.32], [-6.377, 0.0, -0.32], [-3.188, 0.0, -0.32], [-4.783, 2.761, -0.32], [0.0, 0.0, -0.32], [-1.594, 2.761, -0.32], [-3.188, 5.522, -0.32], [-6.377, -3.682, 0.32], [-1.594, 4.602, 0.32], [-4.783, -0.92, 0.32], [-6.377, 1.841, 0.32], [-1.594, -0.92, 0.32], [-3.188, 1.841, 0.32], [-4.783, 4.602, 0.32], [-6.377, -3.682, 2.277], [-1.594, 4.602, 2.277], [-4.783, -0.92, 2.277], [-6.377, 1.841, 2.277], [-1.594, -0.92, 2.277], [-3.188, 1.841, 2.277], [-4.783, 4.602, 2.277], [-4.783, -2.761, 2.917], [-6.377, 0.0, 2.917], [-3.188, 0.0, 2.917], [-4.783, 2.761, 2.917], [0.0, 0.0, 2.917], [-1.594, 2.761, 2.917], [-3.188, 5.522, 2.917], [-4.773, -2.791, 4.86], [-6.366, -0.026, 4.87], [-3.153, -0.041, 4.871], [-4.777, 2.734, 4.873], [-0.001, -0.01, 4.891], [-1.587, 2.721, 4.862], [-3.165, 5.517, 4.877], [-6.364, -3.69, 5.534], [-1.588, 4.552, 5.489], [-4.754, -0.95, 5.483], [-6.386, 1.817, 5.504], [-1.567, -0.944, 5.583], [-3.179, 1.794, 5.498], [-4.761, 4.59, 5.489], [-1.633, 2.656, 8.14], [-1.574, 4.482, 7.427], [-4.733, 4.579, 7.425], [-4.735, -0.966, 7.408], [-3.195, 1.751, 7.439], [-6.399, 1.784, 7.466], [-6.354, -0.098, 7.999], [-4.784, 2.715, 7.992], [-4.692, -2.76, 8.117], [-3.108, 5.401, 8.132], [-6.341, -3.668, 7.504], [-7.897, 2.804, 8.194], [-3.202, -0.064, 8.182], [-1.531, -0.966, 7.618], [-6.345, -0.389, 9.873], [-0.624, 2.001, 11.089], [-4.89, 2.897, 9.875], [-4.316, -2.668, 10.066], [-2.866, 4.905, 10.076], [-6.039, -4.822, 10.126], [-2.096, 2.295, 10.104], [-3.402, -0.221, 10.09], [-5.617, -1.704, 10.902], [-3.446, 3.363, 10.795], [-5.953, 3.985, 10.778], [-1.373, 5.364, 10.972], [-2.458, -1.876, 11.096], [-5.369, 1.082, 11.155], [-1.641, 7.635, 11.217], [-2.812, 0.939, 11.182], [-4.649, 3.872, 13.154], [-6.285, -0.734, 13.267], [-2.601, 5.675, 13.24], [-3.598, -1.624, 13.331], [-6.711, 2.104, 13.265], [-5.676, -3.5, 13.242], [-1.991, 3.05, 13.29], [-1.431, 0.244, 13.204], [-4.122, 0.969, 13.324], [-5.742, 2.972, 15.425], [-1.005, 3.887, 15.437], [-2.542, -0.701, 15.424], [-1.452, 6.617, 15.42], [-3.056, 2.019, 15.419], [-4.624, -2.597, 15.46], [-5.143, 0.127, 15.45], [-0.291, 1.068, 15.415], [-3.528, 4.727, 15.418], [-5.439, 1.546, 17.608], [-0.636, 2.473, 17.593], [-3.861, 6.146, 17.583], [-1.248, 5.194, 17.604], [-2.846, 0.576, 17.594], [-6.02, 4.255, 17.621], [-3.256, 3.428, 17.603], [-4.83, -1.176, 17.631], [-1.653, 8.062, 17.585], [-4.61, 3.86, 19.787], [-6.275, -0.753, 19.786], [-1.455, 0.171, 19.751], [-4.07, 1.007, 19.788], [-5.662, -3.554, 19.783], [-2.487, 5.61, 19.735], [-6.805, 2.097, 19.734], [-2.022, 2.994, 19.754], [-3.573, -1.59, 19.802]]}}], "notes_on_the_results": {"known_limit": "This design's search didn't favour stoichiometric faces.", "notes": ["in cells 1 and 2 the two interfaces together hold much more N than the semiconductor's formula gives, as the search could add and remove atoms; a real contact with less N to draw on could have another barrier", "the chemical potentials given are in the middle of the range that the two crystals allow; the search could add or remove atoms at those, as if from a reservoir, and the interface energy includes what that gained; had the two crystals been their only source, with pure elements left over, the same cells would give about 2.3 J/m², or less if those elements reacted in turn", "at electron barriers under 0.29 eV the Fermi level is inside r²SCAN's own conduction band, whose electrons may hold the barrier up"]}, "run_times": ["structure search with the learned potential PET-MAD, 2 runs (181 to 189 atoms): 646 to 653 s each on 16 vCPUs (AMD EPYC).", "r²SCAN relaxation in our DFT code, 2 runs (181 to 189 atoms): 276 to 277 s each on 16 vCPUs (AMD EPYC).", "r²SCAN single point in our DFT code (189 atoms): 937 s on 16 vCPUs (AMD EPYC).", "r²SCAN single point in our DFT code (181 atoms): 183 s on 16 vCPUs (AMD EPYC)."]}